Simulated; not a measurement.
{"formula": "C9H8Br2O3", "space_group": "P2_1", "property": "relaxed structure and formation energy", "method": {"name": "r²SCAN+rVV10", "program": "dft", "known_error": "On molecular and organic crystals with hydrogen in our tests, none with a Hubbard U, it put 14 formation energies 0.1 eV per atom below their measured enthalpies, and made volumes 5% too small, on average. Its competing phases and elements may have used any of our builds. Put on one zero, their energies agreed within 0.13 meV per atom in nine of ten, but about one magnetic run in fifty ended in another state."}, "notes": ["The hull is built from a list of measured and predicted phases of these elements, in the same method. Most of those were relaxed by a learned potential and then loosely by DFT, which in a few left the potential's cell as it was.", "The formation energy leaves out zero-point energy, which matters with so much hydrogen.", "The cohesive energy is relative to free atoms, and not to free molecules.", "An organic compound can lie far above the hull and still keep, since its bonds change only over high barriers.", "The groups are judged by their atoms' distances, and leave out bonds to metals.", "A label such as C1 counts that element's sites, in the structure's order.", "The formation energy is relative to graphite, H₂ molecules, O₂ molecules and solid Br₂.", "Our list of phases has no other structure of this formula, so none was compared.", "In a crystal of molecules, the gap in r²SCAN+rVV10 was typically 35 to 45% narrower than by G₀W₀ in our tests."], "values": {"formation_energy_eV_per_atom": -0.182, "energy_above_hull_meV_per_atom": 345, "cohesive_energy_eV_per_atom": 4.71, "band_gap_eV": 2.32, "gap_is_direct": false, "least_direct_gap_eV": 2.41, "density_g_per_cm3": 2.27, "volume_Å3_per_atom": 10.76, "magnetic_order": "none", "covalent_groups_of_non_metals_per_formula_unit": {"C9H8Br2O3": 1}, "dimensions_of_bonding": 0, "is_polar": true, "nearest_neighbours_Å": {"H–O": 0.97, "C–H": 1.08, "C–O": 1.22, "C–C": 1.33, "C–Br": 1.87}, "neighbours": {"C1": "2 H at 1.10 Å (105° apart), 1 O at 1.42 Å and 1 C at 1.49 Å (O–C–C 112°)", "C2": "3 C (1 at 1.33, 1 at 1.49 and 1 at 1.54 Å)", "C3": "1 H at 1.08 Å and 2 C at 1.33 and 1.51 Å (C–C–C 108°)", "C4": "2 C at 1.35 and 1.48 Å (120° apart) and 1 Br at 1.88 Å", "C5": "2 C at 1.35 and 1.54 Å (118° apart) and 1 Br at 1.87 Å", "C6": "1 O at 1.22 Å and 2 C at 1.48 and 1.53 Å", "C7": "1 O at 1.44 Å and 3 C (1 at 1.51 and 2 at 1.54 Å)", "C8": "1 H at 1.09 Å, 1 O at 1.42 Å and 2 C at 1.51 and 1.53 Å", "C9": "3 H at 1.09 Å and 1 C at 1.51 Å", "H1, H2, H3, H5, H6, H7 and H8": "1 C at 1.08 to 1.10 Å", "H4": "1 O at 0.97 Å, facing 1 O at 1.92 Å (O–H···O 164°)", "O1": "1 H at 0.97 Å and 1 C at 1.42 Å", "O2": "1 C at 1.22 Å", "O3": "2 C at 1.42 and 1.44 Å (104° apart)", "Br1 and Br2": "1 C at 1.87 to 1.88 Å"}, "lowest_mixture_of_other_formulas": [{"formula": "C", "share_of_atoms": 0.409}, {"formula": "(H3O)Br", "space_group": "R3m", "share_of_atoms": 0.341, "formation_energy_eV_per_atom": -0.827, "structure_is_from": "the Materials Project"}, {"formula": "(H3O)Br·2H2O", "space_group": "Cc", "share_of_atoms": 0.25, "formation_energy_eV_per_atom": -0.978, "structure_is_from": "the Materials Project"}], "energy_above_that_mixture_meV_per_atom": 345}, "measured": ["Measured at 100 K: a = 6.965 Å, b = 8.176 Å, c = 8.765 Å and β = 99.00° (Journal of Organic Chemistry, 2013; COD 4028684). The relaxed volume is 4.0% smaller. In the measured cell, the relaxed fractional coordinates put every atom but H within 0.09 Å of its measured place, and every H within 0.21 Å. A measured place of H is often rough, above all where it was found with X-rays, which hardly see H and put it too near the atom that it is bonded to.", "Measured: volume 11.20 Å³/atom (100 K, diffraction)."], "structure": {"cell": {"a": 6.881, "b": 8.096, "c": 8.583, "beta": 98.11}, "sites": [["C", "2a", 0.0018, 0, 0.3817], ["C", "2a", 0.1645, 0.0937, 0.3262], ["C", "2a", 0.1846, 0.255, 0.305], ["C", "2a", 0.2697, 0.0949, 0.9897], ["C", "2a", 0.2842, 0.9677, 0.0923], ["C", "2a", 0.2977, 0.267, 0.0472], ["C", "2a", 0.3399, 0.0069, 0.2682], ["C", "2a", 0.3644, 0.2799, 0.2248], ["C", "2a", 0.4287, 0.8673, 0.3703], ["H", "2a", 0.0719, 0.4261, 0.7167], ["H", "2a", 0.061, 0.9098, 0.4716], ["H", "2a", 0.0853, 0.3529, 0.3255], ["H", "2a", 0.2513, 0.6155, 0.6302], ["H", "2a", 0.3251, 0.7659, 0.3739], ["H", "2a", 0.4485, 0.3929, 0.2513], ["H", "2a", 0.4397, 0.3208, 0.6723], ["H", "2a", 0.4686, 0.9154, 0.4891], ["O", "2a", 0.1329, 0.6043, 0.555], ["O", "2a", 0.2613, 0.3876, 0.9639], ["O", "2a", 0.4815, 0.1388, 0.2727], ["Br", "2a", 0.1981, 0.0732, 0.7706], ["Br", "2a", 0.2397, 0.7478, 0.0316]], "relaxed_in": "r²SCAN+rVV10", "before_relaxation": {"source": "a measured one from the Crystallography Open Database", "space_group": "P2_1", "cell": {"a": 6.965, "b": 8.176, "c": 8.765, "beta": 99}, "sites": [["C", "2a", 0.0081, 0, 0.3797], ["C", "2a", 0.1677, 0.0934, 0.3229], ["C", "2a", 0.1883, 0.2518, 0.303], ["C", "2a", 0.2682, 0.0955, 0.9951], ["C", "2a", 0.2819, 0.9708, 0.092], ["C", "2a", 0.2979, 0.2651, 0.0503], ["C", "2a", 0.3408, 0.0045, 0.2665], ["C", "2a", 0.3645, 0.2768, 0.2253], ["C", "2a", 0.4291, 0.865, 0.3648], ["H", "2a", 0.0639, 0.436, 0.7066], ["H", "2a", 0.0655, 0.9222, 0.4608], ["H", "2a", 0.1067, 0.3354, 0.3324], ["H", "2a", 0.2307, 0.6029, 0.6173], ["H", "2a", 0.3361, 0.7744, 0.3584], ["H", "2a", 0.4331, 0.3819, 0.2562], ["H", "2a", 0.4523, 0.3284, 0.6721], ["H", "2a", 0.4612, 0.9013, 0.4724], ["O", "2a", 0.1225, 0.6045, 0.5595], ["O", "2a", 0.2666, 0.385, 0.9685], ["O", "2a", 0.4819, 0.1369, 0.2726], ["Br", "2a", 0.1956, 0.0736, 0.7785], ["Br", "2a", 0.2374, 0.7511, 0.0309]]}}, "notes_on_the_results": {"notes": ["DFT reaches this structure both by itself and after a learned potential has taken the relaxation's first steps. No distortion of lower symmetry was looked for, except any that an order of spins or orbitals brings, so the crystal may be unstable against one.", "The strongest bonds, judged by their lengths, form separate C₉H₈O₃Br₂ groups, and the shortest contact between those is H–O at 1.92 Å. Between atoms other than H it is O–O at 2.86 Å.", "No moments survive from a start with parallel spins.", "The band gap is indirect, from the zone-boundary point k = (0.5, 0, −0.5) to Γ. The least direct gap lies at the zone-boundary point k = (0, 0, 0.5). Here k is in the reciprocal axes of the conventional cell."]}, "run_times": {"relaxation_and_ground_state": ["The learned potential PET-MAD, first guess at the structure, which DFT may not use (44 atoms): 23 s on 4 vCPUs (Intel Xeon).", "r²SCAN+rVV10 single point, 2 runs (44 atoms, 24 k-points, spin-polarised): 14 to 16 s each on 16 vCPUs (AMD EPYC).", "r²SCAN+rVV10 relaxation, 4 runs (44 atoms): from 15 s (12 k-points, 11 steps) to 49 s (24 k-points, 14 steps) on 16 vCPUs (AMD EPYC), summing to 1.8 min.", "r²SCAN+rVV10 single point with band energies, 3 runs (44 atoms, 24 k-points): from 11 s (bands at 10 k-points) to 24 s (bands at 73 k-points) on 16 vCPUs (AMD EPYC), summing to 52 s.", "Together these used 51 vCPU-minutes."]}}